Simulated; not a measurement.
{"material": "amorphous Si₅₅B₄₅ oxynitride with 55% N", "nominal_atomic_percent": {"B": 18.81, "N": 32.01, "O": 26.19, "Si": 22.99}, "how_its_cells_were_made": "The learned potential PET-MAD-S 1.6 cooled 6 melts of about 102 atoms (starting temperature 3700 to 4000 K) at 100 to 110 K/ps, with its pressure corrected to DFT's, to 45% of their starting temperature, and then to 300 K in a few ps. VASP, in r²SCAN+rVV10 without spin, then relaxed each glass's atoms and volume at 0 K. Springs kept the hot anions from pairing. So fast a quench leaves more disorder than a real glass has, and the composition may really crystallise or unmix.", "caution": "Some of these results are doubtful; see the notes after them.", "cell": "Number 6 of 6. One cell's values scatter about the glass's.", "atoms_in_the_cell": {"B": 19, "N": 31, "O": 26, "Si": 22}, "structure": {"method": "A learned potential's quench, last relaxed in r²SCAN+rVV10 by our DFT code.", "cubic_cell_side_angstrom": 10.711, "positions_angstrom": {"B": [[10.51, 4.62, 4.67], [4.51, 7.79, 9.36], [5.05, 5.89, 4.87], [7.05, 10.6, 0.56], [7.89, 9.79, 6.39], [5.94, 6.54, 0.29], [2.66, 6.5, 8.17], [6.07, 2.96, 7.77], [5.1, 9.03, 0.83], [10.5, 8.63, 9.9], [10.7, 1.83, 3.17], [8.4, 2.64, 7.75], [3.88, 10.16, 9.6], [2.24, 1.64, 4.12], [2.42, 3.81, 8.22], [8.88, 6.59, 3.11], [1.17, 6.42, 3.55], [2.91, 9.41, 2.41], [8.65, 7.54, 5.61]], "N": [[5.67, 0.4, 4.26], [3.21, 0.34, 10.49], [0.64, 4.04, 1.14], [9.8, 7.34, 6.55], [4.04, 8.76, 1.9], [1.4, 2.24, 3.2], [8.65, 7.05, 4.33], [9.21, 6.09, 1.91], [0.26, 4.91, 5.99], [5.4, 4.22, 7.85], [10.12, 1.31, 4.41], [7.8, 0.42, 10.36], [3.54, 7.68, 8.24], [6.21, 10.05, 1.49], [5.2, 6.57, 9.78], [1.03, 1.48, 0.11], [4.7, 9.05, 10.09], [7.32, 2.55, 8.53], [0.48, 5.18, 3.61], [3.01, 5.23, 8.68], [5.48, 2.23, 6.64], [9.54, 7.79, 9.5], [4.81, 6.22, 3.44], [6.06, 8.54, 3.8], [4.72, 4.48, 5.01], [4.58, 9.28, 5.98], [7.52, 8.43, 6.18], [3.08, 1.04, 4.9], [9.43, 2.85, 6.93], [0.79, 9.37, 10.26], [1.45, 7.19, 4.76]], "O": [[8.26, 10.21, 3.53], [1.9, 10.11, 1.91], [2.91, 9.36, 3.9], [9.16, 10.22, 6.05], [5.47, 6.73, 5.82], [3.63, 10.31, 8.25], [5.89, 7.65, 1.16], [9.55, 5.27, 8.29], [1.24, 6.75, 2.21], [2.88, 3.58, 6.83], [0.97, 3.73, 8.34], [2.9, 4.4, 2.89], [1.39, 6.72, 7.57], [5.41, 3.71, 2.38], [2.98, 2.75, 9.05], [7.62, 2.05, 5.07], [9.95, 1.93, 2.04], [6.59, 5.49, 0.83], [9.42, 3.82, 4.42], [1.99, 9.26, 6.36], [7.01, 2.83, 0.6], [3.1, 2.74, 1.03], [6.98, 0.06, 6.68], [9.35, 2.72, 10.25], [4.87, 4.03, 10.43], [0.22, 9.53, 4.22]], "Si": [[4.42, 4.55, 3.32], [0.61, 6.56, 6.14], [4.13, 10.46, 4.79], [4.63, 5.02, 9.16], [10.48, 4.19, 7.44], [6.64, 10.05, 3.22], [7.85, 2.06, 10.18], [2.66, 1.95, 10.37], [1.6, 10.55, 0.31], [2.01, 3.39, 2.01], [9.59, 10.42, 4.5], [9.67, 6.89, 8.19], [5.97, 3.99, 0.89], [6.38, 1.18, 5.65], [10.56, 2.56, 0.62], [3.4, 9.08, 7.24], [4.44, 3.64, 6.48], [5.13, 7.67, 2.71], [0.04, 5.49, 1.97], [1.56, 8.89, 4.84], [9.15, 2.45, 5.2], [5.94, 8.27, 5.52]]}}, "density": {"method": "The volume that VASP's r²SCAN+rVV10 gave after the learned potential's quench.", "known_error": "It was 4% from the measured density (root mean square) in 45 oxide glasses and dense films.", "g_per_cm3": 2.26}, "thermal_conductivity": {"method": "Calculated by the harmonic theory of Allen and Feldman, in r²SCAN+rVV10 without spin, by our plane-wave PAW DFT code. That relaxed the cell's atoms again at its volume, to 0.003 eV/Å, and found its force constants by perturbation theory, at 500 eV and Γ. They were interpolated to 4×4×4 wavevectors, with the long-ranged forces of the Born charges. A mode's diffusivity sums its couplings to the others by the heat flux, and we gave that sum's delta function a Gaussian's standard deviation of 1.9 meV, which is four spacings of the lower half of the modes. The modes have Bose–Einstein statistics, and the structure is frozen at every temperature. Anharmonicity, the long free paths of sound waves, any electrons' heat and a film's interfaces are left out.", "known_error": "It usually reads low, and it failed its check on films. For about 55 bulk oxide glasses at room temperature, it gave a median 0.8 of the measured value, and 0.65 to 1.1 for eight in ten. About a quarter of those were measured as diffusivities, which we multiplied by our own heat capacities. For 19 oxide and nitride films the median was 0.8 too, but that range was 0.5 to 1.6, and it predicted the changes between one laboratory's films no better than assuming none. In–Zn and In–Ga–Zn oxides read 0.45 to 0.75, and no oxide of Hf or Zr could be checked. Other temperatures are nearly unchecked, and the cold values can be much lower still, as Si₃N₄'s was at 100 K.", "at_300_k_w_per_m_k": 0.834, "along_x_y_and_z_at_300_k_w_per_m_k": [0.804, 0.853, 0.846], "by_temperature_w_per_m_k": {"100 K": 0.341, "150 K": 0.515, "200 K": 0.649, "250 K": 0.753, "300 K": 0.834, "400 K": 0.949, "500 K": 1.02, "600 K": 1.07}}, "dielectric_response": {"method": "Perturbation theory in r²SCAN+rVV10 by our DFT code, on a shifted 2×2×2 mesh, with the ions' part from the harmonic modes at Γ. One soft mode can dominate that part in a cell.", "known_error": "These weren't themselves checked against measurements. In 356 oxide cells both constants were a median 2% above those of a method in VASP, whose static constant erred by about 25% against measured oxides. That one was 1.6 to 1.8 times too high for five of nine films with much La or Zr, and only 0.4 to 0.6 of the four highest measured constants, those of Nb₂O₅, SrTa₂O₆, LaLuO₃ and a bismuth borate.", "electronic_dielectric_constant": 2.86, "static_dielectric_constant": 5.03, "mean_born_charges_e": {"B": 1.97, "N": -2.03, "O": -1.74, "Si": 3.22}}, "notes_on_the_results": {"caution": ["In this cell, as last relaxed in r²SCAN+rVV10 by our DFT code, boron has only two neighbours within 2 Å at 5 of 19 sites. The learned potential's fast quench often leaves such atoms, which a real glass needn't have. In r²SCAN+rVV10, cells with them typically have a harmonic mode at 1,800 to 2,100 cm⁻¹, which cells without them lack."]}, "run_times": ["r²SCAN+rVV10 relaxation, perturbation theory with a field and Allen–Feldman sums in our DFT code (98 atoms): 387 s on 16 vCPUs (AMD EPYC)."]}